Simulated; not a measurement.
{"title": "On bare hexagonal La₂O₃(0001), one La atom takes 2 CH₃COO", "sort": "removal by an acid", "process": "A model of a step in thermal atomic layer etching. Materials and reagents are varied systematically, so this pair needn't be a known or workable etch.", "surface": "bare hexagonal La₂O₃(0001). The reacting atom is one of the top La atoms, chosen for its low coordination. It starts with 6 O as neighbours.", "notation": "Each energy is that of its equation's right side less the left, so it's negative where energy is released. What isn't in square brackets is a gas.", "series": [{"series": "On oxides, a metal atom takes 2 CH₃COO", "what_changes": "the surface", "here": "bare hexagonal La₂O₃(0001)"}, {"series": "On bare hexagonal La₂O₃(0001), one La atom takes 2 of an anionic ligand", "what_changes": "the ligand", "here": "CH₃COO"}, {"series": "On bare hexagonal La₂O₃(0001), one La atom takes one CH₃COO after another", "what_changes": "their number", "here": 2}], "method": {"slab": "The slab was cut from the bulk crystal, with 2 layers of five planes, of which the lowest is held. Its back is bare and relaxed. For this record DFT relaxed all but the 45 held atoms of the slab's 90 (La₃₆O₅₄), in a periodic cell of 11.79 by 11.79 Å at 120° (1.20 nm²) that is 30 Å high.", "dft": "Plane-wave PAW DFT in our DFT code, with a cutoff of 570 eV (around which the plane waves fade out), a 2×2 mesh of k-points shifted from Γ by 0.5 and 0.5 of a step, Gaussian smearing of 0.02 eV and a dipole correction. Each gas is one molecule in a box, at the same cutoff. Structures were converged on r²SCAN+rVV10's own forces, to 0.03 eV/Å unless a doubt says otherwise, by our optimiser, in which a learned potential only chooses the next point. Each energy is then a single point with a search for lower electronic states, magnetic ones included. The values in HSE06-D3(BJ), rev-vdW-DF2, RPBE and ωB97M-V are such single points on r²SCAN+rVV10's structures, and not those methods' own minima or saddles. RPBE has no dispersion term, so can put a state that dispersion binds, as it does a large adsorbed molecule, far too high.", "search": "Each changed surface was searched with the potential PET-MAD-S 1.6, learned from r²SCAN without spin, with D3(BJ) added, in 432 relaxations from random starts, short hot dynamics, ligands placed anew, hops of anions and hops of protons. Only forms in which every ligand is whole and bonded to the reacting atom, and no other metal atom has moved by over 1.6 Å, were counted. Those counts include a deeper search, from new starts and with more moves of anions, for the surface with 1 CH₃COO on its La atom and 1 H on its O atoms and the surface with 2 CH₃COO on its La atom and 2 H on its O atoms. Molecules' shapes and spins were searched with the learned potential OrbMol-v2. DFT relaxed the lowest one or few of each, and its own lowest is given. A lower form may exist."}, "known_errors": ["This sort missed our check against whether acetylacetone etches oxide powders continuously, a little or not at all, which tests only an order. Over 9 cases, the energy of an atom's whole removal from one flat face in r²SCAN+rVV10 put 7 of 20 like pairs (35%) in the measured order, where the mark was 75% and chance gives 50%. So these energies alone don't tell which oxides an acid etches. No other acid was tested. Split afterwards, 4 of 6 pairs of one valence were right, but only 3 of the other 14. The likely reason is that these energies lack the entropy of the gas that is used up, and so favour a metal that takes more ligands.", "A search with twice the effort and another seed led DFT to a form of one of the changed surfaces over 0.1 eV lower in 11 of 46 repeated cases (by up to 1.33 eV). Those repeats were made without any deeper search. On halides, slabs with 1.5 to 2.1 times the atoms changed 12 cases' energies by 0.076 eV on average (2.1% of their mean size), and by at most 0.22. VASP, on the same structures and where it found the same total moments, changed 26 cases' energies by 0.035 eV on average (1.3% of their mean size), and by at most 0.18. A finer k-mesh changed 24 cases' energies by 0.007 eV on average (0.2% of their mean size), and by at most 0.08.", "With two or more ligands on the atom, one search alone can miss a far lower form. ", "Molecules and crystals passed our check of the changes between like cases, against measured or tabulated enthalpies, which include the vibrations that these energies lack. r²SCAN+rVV10's mean errors, with their shares of the enthalpies' mean size, were 0.17 eV (5%) for 19 sublimations of halides, 0.10 eV (9%) for 13 gaseous dimers and adducts, 0.31 eV (33%) for 9 gas reactions that each exchange two to four F for Cl (half of it from InF₃ alone) and 0.33 eV (35%) for 4 reactions that form gaseous acetylacetonates. In the first two groups its values mostly lie above the enthalpies. On r²SCAN+rVV10's structures the four shares were 4, 8, 50 and 52% in HSE06-D3(BJ); 11, 10, 39 and 46% in rev-vdW-DF2; 43, 42, 41 and 53% in RPBE; 4, 5, 35 and 24% in ωB97M-V.", "Energies are electronic ones, extrapolated to no smearing, with no zero-point, thermal or entropy terms and no spin–orbit coupling. They hold for this slab and coverage, and the slab's size wasn't varied for this case.", "These are differences between minima. No barrier was calculated, nor any decomposition of the ligands, and each gas is the one written molecule, though some would condense or form larger ones."], "values": [{"quantity": "energy to take up the last ligand from its acid", "definition": "[the surface with 1 CH₃COO on its La atom and 1 H on its O atoms] + CH₃COOH → [the surface with 2 CH₃COO on its La atom and 2 H on its O atoms]", "eV": {"r²SCAN+rVV10": -2.2, "HSE06-D3(BJ)": -2.16, "rev-vdW-DF2": -1.86, "RPBE": -0.83, "ωB97M-V": -2.3}, "agreement": "The 4 methods with dispersion agree on the sign, and span 0.44 eV, or 20% of r²SCAN+rVV10's value. RPBE, without dispersion, has the same sign as r²SCAN+rVV10."}], "states": {"about": "All of these are r²SCAN+rVV10's, unless a key names another method. An atom's number is its place in the cell, and a bonded neighbour is any atom within about 1.3 times the sum of the covalent radii. A slab's gap and edges are those of the whole thin slab at its k-points, surface states and underside included, so they aren't the material's own. Those points omit Γ, so they can overstate even the slab's gap, and serve only to compare states. The dipole is the whole cell's, and is positive where its positive end is on top. Numbers differ from state to state. Positions are those of the reacting atom, its ligands and their bonded neighbours, or of the atoms around a vacancy, with the vacuum along +z.", "each": [{"state": "the starting surface", "formula": "La₃₆O₅₄", "bonded_neighbours_Å": {"La78": "O87 2.35, O90 2.35, O86 2.35, O69 2.72, O70 2.72, O72 2.72"}, "bonds_that_tie_it_to_the_surface_Å": {"La78": [2.35, 2.35, 2.35, 2.72, 2.72, 2.72]}, "bader_charges_e": {"La78": 2.09}, "gap_eV": {"r²SCAN+rVV10": 4.45, "HSE06-D3(BJ)": 5.39}, "band_edges_from_the_vacuum_eV": {"r²SCAN+rVV10": {"highest_filled": -5.74, "lowest_empty": -1.29}, "HSE06-D3(BJ)": {"highest_filled": -6.37, "lowest_empty": -0.98}}, "dipole_e_Å": 0.01}, {"state": "the surface with 1 CH₃COO on its La atom and 1 H on its O atoms", "formula": "La₃₆C₂H₄O₅₆", "other_starts_relaxed_by_dft_lie_higher_by_eV": [0.01, 0.01, 0.02], "bonded_neighbours_Å": {"La78": "8 O at 2.32 to 2.91, C92 3.10", "H98": "O87 0.96"}, "bonds_that_tie_it_to_the_surface_Å": {"La78": [2.32, 2.39, 2.62, 2.65, 2.7, 2.91]}, "ligands'_bonds_to_metal_atoms_Å": ["CH₃COO: O91–La74 3.06, O91–La78 2.63, O94–La77 2.64, O94–La78 2.83"], "rise_from_its_starting_place_Å": 0.03, "bader_charges_e": {"La78": 2.13, "O91": -1.3, "O94": -1.3, "sum over the ligands": -0.83}, "gap_eV": {"r²SCAN+rVV10": 4.11, "HSE06-D3(BJ)": 5.13}, "dipole_e_Å": 0.13}, {"state": "the surface with 2 CH₃COO on its La atom and 2 H on its O atoms", "formula": "La₃₆C₄H₈O₅₈", "other_starts_relaxed_by_dft_lie_higher_by_eV": [0.04, 0.04, 0.11], "bonded_neighbours_Å": {"La78": "O86 2.30, O87 2.32, O90 2.35, O91 2.65, O69 2.76, O99 2.85, O72 2.88", "H98": "O82 0.96", "H106": "O88 0.97"}, "bonds_that_tie_it_to_the_surface_Å": {"La78": [2.3, 2.32, 2.35, 2.76, 2.88]}, "ligands'_bonds_to_metal_atoms_Å": ["CH₃COO: O91–La76 2.83, O91–La78 2.65, O91–La79 3.03, C92–La79 3.05, O94–La79 2.60", "CH₃COO: O99–La75 2.65, O99–La78 2.85, C100–La75 3.01, O102–La75 2.71, O102–La76 2.66"], "rise_from_its_starting_place_Å": 0.1, "bader_charges_e": {"La78": 2.12, "O91": -1.31, "O94": -1.29, "O99": -1.29, "O102": -1.3, "sum over the ligands": -1.64}, "gap_eV": {"r²SCAN+rVV10": 4.26, "HSE06-D3(BJ)": 5.17}, "band_edges_from_the_vacuum_eV": {"r²SCAN+rVV10": {"highest_filled": -5.25, "lowest_empty": -0.99}, "HSE06-D3(BJ)": {"highest_filled": -5.88, "lowest_empty": -0.71}}, "dipole_e_Å": 0.24}, {"state": "CH₃COOH", "formula": "C₂H₄O₂", "bonded_neighbours_Å": {"H1": "O2 0.97"}, "bader_charges_e": {"H1": 0.59, "O5": -1.23}}]}, "run_times": ["r²SCAN+rVV10 relaxation in our DFT code, with the learned potential PET-MAD choosing the steps, 9 runs (90 to 106 atoms): 78 to 552 s each on 16 vCPUs (AMD EPYC, Intel Xeon).", "r²SCAN+rVV10 single point in our DFT code, with a search for lower electronic states, 9 runs (90 to 106 atoms): 175 to 434 s each on 16 vCPUs (AMD EPYC, Intel Xeon, Intel Xeon 6975P-C).", "search for low forms with the learned potential PET-MAD and D3(BJ), 6 runs (92 to 106 atoms): 1,084 to 3,603 s each on 16 vCPUs (AMD EPYC).", "search for low forms with the learned potential PET-MAD and D3(BJ) (90 atoms): 1,950 s on 32 vCPUs (AMD EPYC).", "rev-vdW-DF2 single point in our DFT code, with a search for lower electronic states, 3 runs (90 to 106 atoms): 117 to 433 s each on 16 vCPUs (AMD EPYC, AMD EPYC 9755, Intel Xeon).", "RPBE single point in our DFT code, with a search for lower electronic states, 3 runs (90 to 106 atoms): 113 to 289 s each on 16 vCPUs (AMD EPYC, Intel Xeon 6975P-C).", "HSE06-D3(BJ) single point in our DFT code, with a search for lower electronic states (90 atoms): 36 s on one H200.", "ωB97M-V single point in our DFT code, with a search for lower electronic states (90 atoms): 90 s on one H200.", "a run of our DFT code that needed more memory, 2 runs (98 atoms): 608 to 2,694 s each on 16 vCPUs (AMD EPYC 9755, Intel Xeon 6975P-C).", "HSE06-D3(BJ) single point in our DFT code, with a search for lower electronic states, 2 runs (98 to 106 atoms): 31 to 32 s each on one H100.", "ωB97M-V single point in our DFT code, with a search for lower electronic states, 2 runs (98 to 106 atoms): 95 to 96 s each on one H100.", "search for a molecule's low forms with the learned potential OrbMol-v2 (8 atoms): 14 s on 8 vCPUs (Intel Xeon).", "r²SCAN+rVV10 relaxation of a molecule in our DFT code, with the learned potential OrbMol-v2 choosing the steps (8 atoms): 18 s on 16 vCPUs (AMD EPYC).", "r²SCAN+rVV10 single point of a molecule in our DFT code, with a search for lower electronic states (8 atoms): 40 s on 8 vCPUs (AMD EPYC).", "rev-vdW-DF2 single point of a molecule in our DFT code, with a search for lower electronic states (8 atoms): 25 s on 8 vCPUs (AMD EPYC).", "RPBE single point of a molecule in our DFT code, with a search for lower electronic states (8 atoms): 12 s on 8 vCPUs (AMD EPYC).", "HSE06-D3(BJ) single point of a molecule in our DFT code, with a search for lower electronic states (8 atoms): 28 s on 8 vCPUs (AMD EPYC).", "ωB97M-V single point of a molecule in our DFT code, with a search for lower electronic states (8 atoms): 117 s on 8 vCPUs (AMD EPYC)."]}